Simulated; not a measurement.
{"material": "amorphous Ti₅₈Ca₂₄Si₁₂W₆", "nominal_atomic_percent": {"Ca": 24.0, "Si": 12.0, "Ti": 58.0, "W": 6.0}, "how_its_cells_were_made": "The learned potential PET-MAD-S 1.6 cooled 6 melts of about 100 atoms (starting temperature 1800 to 2100 K) at 20 to 24 K/ps, with its pressure corrected to DFT's, to 45% of their starting temperature, and then to 300 K in a few ps. VASP, in r²SCAN at one k-point, without spin, then relaxed each glass's atoms and volume at 0 K. So fast a quench leaves more disorder than a real glass has, and the composition may really crystallise or unmix.", "caution": "Some of these results are doubtful; see the notes after them.", "cell": "Number 4 of 6. One cell's values scatter about the glass's.", "atoms_in_the_cell": {"Ca": 24, "Si": 12, "Ti": 58, "W": 6}, "structure": {"method": "A learned potential's quench, relaxed in r²SCAN by VASP.", "cubic_cell_side_angstrom": 12.982, "positions_angstrom": {"Ca": [[10.49, 12.3, 4.12], [7.55, 7.62, 2.46], [6.54, 0.79, 9.34], [3.48, 12.14, 10.95], [1.47, 0.06, 1.12], [7.65, 1.12, 5.42], [1.43, 9.69, 12.56], [5.64, 4.55, 2.39], [7.31, 8.35, 11.85], [0.03, 10.34, 2.93], [4.85, 10.47, 0.82], [8.42, 2.1, 2.05], [10.43, 9.47, 0.69], [3.15, 7.61, 2.51], [3.94, 1.61, 3.14], [3.67, 10.29, 4.8], [8.59, 11.42, 7.87], [1.99, 6.51, 11.71], [6.17, 1.12, 12.8], [5.33, 5.86, 12.41], [7.33, 9.3, 5.41], [3.37, 2.94, 12.13], [7.88, 11.41, 2.25], [8.43, 11.46, 11.4]], "Si": [[2.65, 0.01, 5.28], [8.11, 5.19, 0.77], [9.77, 9.34, 3.55], [2.85, 7.33, 5.82], [0.31, 12.52, 11.42], [0.59, 3.73, 10.86], [9.67, 8.7, 7.39], [5.61, 11.02, 7.22], [7.23, 6.0, 9.95], [7.39, 5.63, 4.75], [4.2, 8.71, 11.54], [0.65, 5.75, 3.69]], "Ti": [[4.74, 6.94, 9.46], [11.9, 10.43, 10.97], [9.47, 6.69, 5.81], [11.06, 12.72, 10.01], [10.06, 8.8, 9.95], [0.48, 7.93, 4.87], [8.25, 3.91, 8.72], [12.23, 1.83, 12.07], [2.91, 2.8, 5.97], [9.51, 1.54, 11.41], [5.15, 6.71, 5.03], [5.57, 4.03, 9.72], [1.31, 0.98, 7.3], [0.29, 0.6, 4.49], [11.0, 4.38, 7.73], [11.87, 7.25, 7.1], [11.5, 10.44, 8.16], [4.67, 8.41, 7.35], [7.87, 3.8, 11.47], [0.0, 7.1, 1.58], [12.21, 2.0, 9.03], [11.78, 7.56, 11.67], [12.89, 8.55, 9.39], [12.3, 2.56, 6.31], [11.35, 9.55, 5.56], [3.12, 11.7, 7.75], [10.67, 3.78, 10.44], [1.54, 1.4, 10.12], [1.24, 9.34, 7.09], [10.91, 2.59, 4.08], [2.02, 6.93, 8.36], [1.1, 5.38, 6.26], [9.74, 1.78, 8.3], [4.78, 0.45, 6.51], [2.83, 9.27, 9.31], [3.63, 1.97, 8.56], [0.68, 3.09, 0.85], [5.5, 3.92, 5.26], [0.83, 3.21, 3.91], [9.69, 6.43, 8.8], [11.78, 1.66, 1.91], [12.2, 5.22, 12.57], [9.03, 3.89, 5.93], [6.65, 5.85, 7.34], [11.15, 12.61, 12.96], [2.03, 4.79, 1.83], [12.51, 5.8, 9.52], [9.45, 4.94, 3.31], [11.67, 12.95, 7.05], [7.39, 8.25, 8.58], [5.39, 9.94, 9.62], [0.68, 11.66, 8.95], [1.08, 3.57, 8.22], [9.5, 5.98, 11.6], [2.96, 4.6, 9.47], [10.2, 3.67, 0.18], [5.78, 3.01, 7.4], [10.37, 6.44, 1.17]], "W": [[11.6, 4.97, 5.15], [3.07, 4.96, 4.41], [0.6, 11.49, 6.06], [3.95, 5.31, 7.12], [11.93, 4.58, 2.29], [11.25, 7.23, 3.68]]}}, "density": {"method": "The volume that VASP's r²SCAN gave after the learned potential's quench.", "known_error": "Against 31 measured amorphous metals it was 3% high on average, and its root-mean-square error in a change was 9%.", "g_per_cm3": 3.93}, "resistivity": {"method": "Calculated by the Kubo–Greenwood formula, in r²SCAN without spin, by our plane-wave PAW DFT code, at 500 eV on a shifted 3×3×3 mesh. The formula's delta function is broadened to a half-width of 0.1 eV at 1/e of its height. The conductivity is averaged over the axes. The structure is VASP's relaxed one, with no thermal motion, so the temperature enters only by the Fermi function. Spin–orbit coupling, localisation beyond the cell, and a real sample's impurities, voids and surfaces are left out.", "known_error": "It narrowly missed our bar on 93 measured amorphous metals with under 40% of Mn, Fe and Co. It was about 10% low on average, and the root-mean-square error of the logarithm was 26% (32% among films), against 53% for one constant. By a split made afterwards, the 71 that are based on transition metals give 21% against 28%, with 83% of clearly different pairs in the right order, where our bar is 85%. All ten that measure over 300 µΩ cm came out at 0.4 to 0.7 of that. Only one of the 93 held nitrogen, and none was a boride or phosphide of an early transition metal.", "cautions": ["Some of these results are doubtful; see the notes after them."], "at_300_k_microohm_cm": 273.0, "at_other_broadenings_microohm_cm": {"0.05 eV": 284.0, "0.2 eV": 253.0, "0.4 eV": 234.0}, "notes_on_the_results": {"cautions": ["In this cell, the program found no broadening at which the conductivity is level at 300 K.", "The ten checked alloys that were calculated at over 200 µΩ cm came out at 0.5 to 1.4 of their measured values, and mostly too low."]}}, "density_of_states": {"method": "Our sums over the same levels, in r²SCAN without spin, by our plane-wave PAW DFT code, each broadened by exp(−x²/s²) with s = 0.15 eV, and counting both spins.", "known_error": "It wasn't checked against measurements. A measured Sommerfeld coefficient is larger than the bare one, by the electrons' coupling to vibrations and spins.", "at_the_fermi_level_per_ev_and_atom": 0.97}, "notes_on_the_results": {"caution": ["Some or all of this alloy's cells have partly unmixed, into domains about as wide as a cell. So the values can depend on the cell's size, and needn't be a uniform glass's."]}, "run_times": ["r²SCAN ground state and Kubo–Greenwood sums in our DFT code (100 atoms): 429 s on 16 vCPUs (AMD EPYC)."]}